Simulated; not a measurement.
{"formula": "Pr2Ti2O7", "space_group": "P2_1", "property": "spontaneous polarisation and its reversal", "method": {"name": "r²SCAN, by the Berry phase along a path from a relaxed non-polar structure, at 0 K", "program": "Our DFT code, with our own scripts for that structure, the path, the branch and the barrier", "known_error": "In our tests on 22 ferroelectric phases, the polarisation at 0 K was typically 28% from the one measured at finite temperature and usually too high, by half or more in all five with barriers under 5 meV per atom. At worst it was 6.6 times the measured one in SrBi₂Ta₂O₉ and 3.5 times in Sn₂P₂S₆, or 1.9 and 2.3 times other published values, which we took up only after seeing those misses. No measurement tests the barrier or the field."}, "notes": ["The polarisation is the change from the reference, a non-polar structure halfway to the reversed crystal, on the one branch that the Berry phase follows over 8 points of a path from there to the crystal, which are interpolated and not relaxed. It is the charge that this route carries, and one that moves other atoms, or turns whole molecules, can give another size or the opposite sign.", "The reference was relaxed with its symmetry held, and is given with its own axes, origin and order of sites.", "The ideal field comes from the path's steepest slope of the energy against the polarisation, with the whole crystal turning over at once. Real crystals switch at far lower fields, by moving the walls between domains, if they don't break down first.", "Of six far references that were found, DFT was given only the two that a learned potential, PET-OMat, chose after relaxing each itself. No value here is the potential's.", "References were sought only in the crystal's primitive cell. An antipolar order that needs a larger cell wasn't tried, and could lie far lower, even below the crystal.", "The tests that give the known error had no compound of Pr.", "The remaining notes are on the crystal's structure and ground state.", "Pr is calculated as trivalent, with its 4f electrons held in the core, so their moment and levels are left out. Its PAW file is pslibrary's, regenerated with an added f projector that was set by agreement with VASP.", "Pr's filled 4f level can really lie above the anions' bands, and narrow the gap greatly.", "The gap in r²SCAN is usually too narrow, unless a real 4f level lies inside it."], "caution": "Some of these results are doubtful; see the notes after them.", "structure": {"cell": {"a": 7.717, "b": 5.527, "c": 13.125, "beta": 98.52}, "sites": [["Pr", "2a", 0.1461, 0, 0.0742], ["Pr", "2a", 0.2285, 0.5979, 0.408], ["Pr", "2a", 0.2806, 0.1073, 0.6185], ["Pr", "2a", 0.3503, 0.565, 0.8824], ["Ti", "2a", 0.0316, 0.5932, 0.6194], ["Ti", "2a", 0.0737, 0.0652, 0.8207], ["Ti", "2a", 0.4154, 0.5583, 0.1743], ["Ti", "2a", 0.4722, 0.0951, 0.3783], ["O", "2a", 0.0248, 0.9064, 0.6844], ["O", "2a", 0.0396, 0.3387, 0.5181], ["O", "2a", 0.0796, 0.8008, 0.906], ["O", "2a", 0.1125, 0.3954, 0.7264], ["O", "2a", 0.1286, 0.2824, 0.9282], ["O", "2a", 0.1741, 0.6538, 0.1958], ["O", "2a", 0.2231, 0.0474, 0.392], ["O", "2a", 0.273, 0.6786, 0.5928], ["O", "2a", 0.3272, 0.0083, 0.8065], ["O", "2a", 0.3754, 0.2801, 0.1099], ["O", "2a", 0.4089, 0.7673, 0.0597], ["O", "2a", 0.4343, 0.4108, 0.3174], ["O", "2a", 0.4702, 0.3388, 0.5201], ["O", "2a", 0.4993, 0.9007, 0.2705]], "relaxed_in": "r²SCAN", "starting_structure": "a calculated one from the Materials Project"}, "values": {"spontaneous_polarisation_μC_per_cm2": 25.5, "switching_barrier_upper_bound_meV_per_atom": 13.3, "polar_well_depth_upper_bound_meV_per_atom": 10.4, "ideal_switching_field_upper_bound_MV_per_cm": 22.1, "its_components_along_the_axes_μC_per_cm2": {"b": -25.5}, "quanta_between_branches_μC_per_cm2": {"b": 16.0}, "shifts_along_the_polarisation_Å": {"Pr1": 0.35, "Pr2": -0.01, "Pr3": -0.09, "Pr4": 0.33, "Ti1": 0.01, "Ti2": 0.11, "Ti3": 0.24, "Ti4": -0.02, "O1": -0.6, "O2": 0.16, "O3": 0.31, "O4": -0.59, "O5": 0.31, "O6": 0.12, "O7": -0.06, "O8": -0.15, "O9": 0.02, "O10": 0.38, "O11": 0.35, "O12": -0.07, "O13": -0.1, "O14": -0.07}, "reference_band_gap_eV": 3.4, "reference_energy_above_the_crystal_meV_per_atom": 10.4, "reference_structure": {"space_group": "P2_1/c", "cell": {"a": 13.004, "b": 5.518, "c": 7.78, "beta": 98.17}, "sites": [["Pr", "4e", 0.0909, 0.2195, 0.3923], ["Pr", "4e", 0.3952, 0.7481, 0.9686], ["Ti", "4e", 0.1782, 0.742, 0.1617], ["Ti", "4e", 0.3826, 0.248, 0.7279], ["O", "4e", 0.0696, 0.5133, 0.1611], ["O", "4e", 0.0896, 0.5053, 0.6238], ["O", "4e", 0.1964, 0.6685, 0.9313], ["O", "4e", 0.2759, 0.0451, 0.7496], ["O", "4e", 0.3121, 0.5541, 0.6843], ["O", "4e", 0.4045, 0.1926, 0.4821], ["O", "4e", 0.4838, 0.5235, 0.2723]]}}, "ground_state": {"method": "r²SCAN", "program": "our DFT code", "energy_above_hull_meV_per_atom": 0, "magnetic_order_without_4f_moments": "none"}, "notes_on_the_results": {"notes": ["The shifts of the crystal's sites run from the reference to the crystal, and are measured from the mean of the O atoms. The largest shift in any direction is 0.83 Å, of O.", "The path has a hump, 54% of the way from the crystal to the reference. It may be far smaller or absent on a better path, and another route could be easier. Without the hump, the barrier would be the reference's own height.", "The path has a gap at every point that was calculated.", "Another reference, in space group P2_1/m, lies 41.6 meV per atom above the crystal. Its unrelaxed path's barrier is 41.6 meV per atom. It gives the same polarisation.", "The search went on to far references, which take a large shear, or a shift of over 1.2 Å for some atom or 0.56 Å as a root mean square. Their paths' values are printed only for comparison, since a real crystal may well not switch by so long a route.", "A far one, in space group Pnnm, lies 31.0 meV per atom above the crystal. Its unrelaxed path's barrier is 112 meV per atom, and it carries 25.5 μC/cm².", "A far one, in space group Cmce, lies 116 meV per atom above the crystal. Its unrelaxed path's barrier is 116 meV per atom, and it carries 25.5 μC/cm².", "The remaining notes are on the crystal's structure and ground state.", "Learned potentials relaxed some other structures of this formula and put them higher, and DFT didn't calculate them, so one may still be lower."]}, "run_times": {"this_property": ["Our DFT code, r²SCAN relaxation, 10 runs (44 atoms): from 15 s (20 k-points, 2 steps) to 50 s (24 k-points, 13 steps) on 16 vCPUs (AMD EPYC), summing to 5.0 min.", "Our DFT code, r²SCAN single point, 6 runs: from 14 s (22 atoms, 160 k-points) to 30 s (44 atoms, 80 k-points) on 16 vCPUs (AMD EPYC), summing to 2.3 min.", "Our DFT code, r²SCAN single point (22 atoms, 140 k-points): 32 s on 4 vCPUs (AMD EPYC).", "Our DFT code, r²SCAN single point with band energies, 9 runs: from 8 s (22 atoms, 36 k-points, bands at 27 k-points) to 32 s (44 atoms, 18 k-points, bands at 71 k-points) on 16 vCPUs (AMD EPYC), summing to 2.5 min.", "Our DFT code, r²SCAN single point with band energies, 2 runs (22 atoms): 14 s (36 k-points, bands at 10 k-points) and 29 s (32 k-points, bands at 27 k-points) on 4 vCPUs (AMD EPYC).", "Our DFT code, r²SCAN single point with Berry-phase polarisation, 36 runs (44 atoms): from 13 s (40 k-points) to 56 s (80 k-points) on 16 vCPUs, summing to 16 min.", "The learned potential PET-OMat, screening of polarisation-switching paths (44 atoms, 6 paths): 41 s on 4 vCPUs (Intel Xeon).", "Together these used 7.1 vCPU-hours."]}}